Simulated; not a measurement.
{"formula": "Li6O(PO4)Cl", "space_group": "F-43m", "property": "refractive index and optical absorption", "method": {"name": "r²SCAN by independent particles, moved to HSE06's gap, without excitons, local fields, phonons or spin–orbit coupling", "program": "dft", "known_error": "In our tests on 54 crystals with direct gaps over 1.2 eV, it missed the refractive index measured below the gap by 3% on average, while Abbe numbers were about a quarter too high, and absorption near the edge was often only half the measured."}, "notes": ["The onsets share the error of HSE06's gap. In our tests on 19 crystals other than halides to which it gave over 6 eV, HSE06 missed the measured gap, mostly an edge of absorption, by 0.65 eV on average, and was usually too narrow.", "The remaining notes are on the crystal's structure and ground state.", "The gap in r²SCAN is typically 20 to 30% too narrow, by our tests."], "values": {"refractive_index_at_long_wavelengths": 1.61, "electronic_permittivity": 2.58, "refractive_index_at_589_nm": 1.62, "abbe_number": 63, "onset_of_direct_absorption_at_1_per_μm_eV": 7.3, "onset_above_band_gap_eV": 0.01, "onset_of_direct_absorption_at_10_per_μm_eV": 8.33, "direct_absorption_at_589_nm_per_μm": 0, "efficiency_of_an_ideal_solar_cell_0.5_μm_thick_by_direct_absorption_percent": 0.0}, "structure": {"cell": {"a": 8.207}, "sites": [["Li", "24f", 0.2334, 0, 0], ["P", "4c", 0.25, 0.25, 0.25], ["O", "4a", 0, 0, 0], ["O", "16e", 0.3586, 0.3586, 0.3586], ["Cl", "4d", 0.75, 0.75, 0.75]], "relaxed_in": "r²SCAN", "starting_structure": "a calculated one from the Materials Project"}, "ground_state": {"method": "r²SCAN", "program": "dft", "energy_above_hull_meV_per_atom": 5, "magnetic_order": "none"}, "notes_on_the_results": {"notes": ["Every transition is moved up by 0.98 eV, which makes the least direct gap 7.29 eV, as in HSE06. That is also its band gap.", "The transition across r²SCAN's least direct gap, at Γ, is allowed: its Kane energy 2|p|²/m is 4.38 eV, as a mean over polarisations. That is summed over the 3 transitions within about 0.03 eV of the lowest.", "Up to 14 eV, the mean ε₂, smoothed, has peaks of 3.9 at 10.5 eV, 3.9 at 11.7 eV, 4.1 at 12.6 eV and 3.5 at 13.2 eV."]}, "run_times": {"this_property": ["HSE06 single point (13 atoms, 4×4×4 k-mesh): 9 s on 16 vCPUs (AMD EPYC).", "r²SCAN single point with independent-particle optics, 2 runs (13 atoms, 5×5×5 k-mesh): 6 s (1 k-point for the optics, 25 empty bands) and 31 s (36 empty bands) on 4 vCPUs (AMD EPYC).", "Together these used 4.9 vCPU-minutes."]}}